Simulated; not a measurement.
{"formula": "Pr2Pd2In", "space_group": "P4/mbm", "property": "Bader charges", "method": {"name": "r²SCAN, with Bader's analysis of the density", "program": "our DFT code", "known_error": "In our tests on ten compounds of lanthanides with 4f in the core, our DFT code's charge on the lanthanide was 0.03 to 0.08 e higher than VASP's, and no other element's differed by more."}, "notes": ["A Bader charge is not an oxidation state: in a salt it's usually smaller, and in an alloy it also counts how the atoms share the space.", "Our own script averages the atoms' charges, and gives any maximum of the density on a bond between two like atoms of a non-metal or metalloid to those atoms.", "Electrons between the atoms, as in an electride, count as an atom's unless the density has a maximum there.", "The remaining notes are on the crystal's structure and ground state.", "Pr is calculated as trivalent, with its 4f electrons held in the core, so their moment and levels are left out. Its PAW file is pslibrary's, regenerated with an added f projector that was set by agreement with VASP."], "structure": {"cell": {"a": 7.858, "c": 3.92}, "sites": [["Pr", "4g", 0.1766, 0.6766, 0], ["Pd", "4h", 0.3738, 0.8738, 0.5], ["In", "2b", 0, 0, 0.5]], "relaxed_in": "r²SCAN", "starting_structure": "a calculated one from the Materials Project"}, "values": {"mean_charges_e": {"Pr": 1.47, "Pd": -1.21, "In": -0.51}, "mean_basin_volumes_Å3": {"Pr": 21.1, "Pd": 24.9, "In": 29.0}}, "ground_state": {"method": "r²SCAN", "program": "our DFT code", "energy_above_hull_meV_per_atom": 0, "magnetic_order_without_4f_moments": "none"}, "run_times": {"this_property": ["Our DFT code, r²SCAN single point with Bader charges (10 atoms, 400 k-points): 33 s on 4 vCPUs (AMD EPYC)."]}}